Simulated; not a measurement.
{"material": "amorphous Al₆₄P₂₅B₁₁ oxide", "nominal_atomic_percent": {"Al": 23.27, "B": 4.0, "O": 63.64, "P": 9.09}, "how_its_cells_were_made": "The learned potential PET-MAD-S 1.6 cooled 6 melts of about 99 atoms (starting temperature 4000 to 4400 K) at 110 to 120 K/ps, with its pressure corrected to DFT's, to 45% of their starting temperature, and then to 300 K in a few ps. VASP, in r²SCAN+rVV10 without spin, then relaxed each glass's atoms and volume at 0 K. Springs kept the hot anions from pairing. So fast a quench leaves more disorder than a real glass has, and the composition may really crystallise or unmix.", "cell": "Number 3 of 6. One cell's values scatter about the glass's.", "atoms_in_the_cell": {"Al": 23, "B": 4, "O": 63, "P": 9}, "structure": {"method": "A learned potential's quench, last relaxed in r²SCAN+rVV10 by our DFT code.", "cubic_cell_side_angstrom": 10.341, "positions_angstrom": {"Al": [[7.37, 1.57, 6.43], [6.53, 1.68, 3.18], [9.06, 9.9, 1.05], [7.95, 3.92, 1.29], [6.41, 9.18, 0.57], [9.86, 7.1, 7.63], [8.42, 3.6, 4.8], [10.02, 7.59, 2.79], [10.08, 2.32, 10.23], [3.18, 5.01, 3.54], [5.79, 10.21, 7.87], [5.05, 4.76, 10.13], [7.1, 1.88, 10.03], [5.24, 7.56, 8.47], [0.66, 1.97, 7.61], [1.94, 4.05, 9.17], [2.26, 9.08, 3.71], [1.77, 9.04, 0.87], [6.71, 4.63, 8.2], [0.71, 9.83, 8.87], [4.23, 1.55, 6.59], [3.98, 7.59, 6.17], [3.14, 1.23, 9.46]], "B": [[9.14, 3.87, 7.58], [8.15, 9.57, 3.63], [8.66, 9.38, 6.05], [1.8, 3.37, 1.66]], "O": [[2.0, 5.17, 4.81], [7.16, 0.04, 3.2], [3.02, 10.05, 2.24], [9.11, 8.48, 6.97], [1.22, 3.3, 0.36], [6.87, 2.48, 1.59], [9.17, 9.25, 2.71], [8.64, 3.0, 6.59], [9.12, 6.95, 9.19], [9.91, 1.25, 1.44], [5.78, 5.98, 8.93], [6.96, 1.22, 8.33], [3.11, 8.27, 4.94], [1.24, 0.06, 7.15], [0.09, 9.29, 0.15], [0.92, 2.01, 5.85], [4.27, 0.8, 8.22], [6.0, 4.16, 6.66], [6.05, 6.51, 3.54], [5.14, 0.06, 0.94], [2.17, 2.37, 8.5], [2.43, 7.55, 0.07], [4.59, 4.31, 4.41], [8.52, 2.97, 10.11], [9.36, 2.05, 3.85], [7.91, 5.55, 0.53], [1.29, 8.39, 2.44], [5.33, 8.42, 6.93], [6.17, 3.53, 9.53], [4.72, 1.42, 3.02], [7.94, 8.11, 0.67], [5.76, 0.77, 6.24], [4.23, 5.84, 6.3], [2.24, 10.12, 9.8], [0.37, 6.91, 4.25], [7.55, 4.49, 3.02], [3.08, 0.74, 5.57], [5.35, 5.38, 1.4], [7.61, 0.21, 0.35], [3.4, 7.39, 8.14], [8.39, 4.91, 7.95], [2.67, 4.28, 2.06], [7.05, 2.43, 4.73], [1.07, 10.12, 4.56], [5.88, 8.96, 9.24], [8.24, 8.92, 4.82], [8.61, 0.35, 6.33], [1.49, 5.76, 8.85], [10.23, 1.09, 8.97], [5.42, 7.91, 1.51], [8.4, 6.85, 3.14], [10.0, 6.78, 1.18], [1.03, 8.05, 8.31], [3.46, 1.76, 0.82], [9.99, 4.48, 4.62], [3.73, 6.58, 2.87], [0.3, 5.98, 6.52], [3.78, 3.27, 6.5], [7.67, 5.43, 5.18], [9.62, 3.64, 1.93], [0.05, 3.57, 8.14], [3.52, 4.43, 9.62], [1.29, 2.48, 2.66]], "P": [[1.57, 0.63, 5.72], [4.65, 4.41, 5.95], [0.55, 5.63, 5.04], [7.49, 5.85, 3.75], [5.12, 6.63, 2.25], [2.11, 7.13, 8.99], [8.74, 6.81, 0.31], [10.08, 2.35, 2.59], [4.12, 0.76, 1.8]]}}, "density": {"method": "The volume that VASP's r²SCAN+rVV10 gave after the learned potential's quench.", "known_error": "It was 4% from the measured density (root mean square) in 45 oxide glasses and dense films.", "g_per_cm3": 2.93}, "thermal_conductivity": {"method": "Calculated by the harmonic theory of Allen and Feldman, in r²SCAN+rVV10 without spin, by our plane-wave PAW DFT code. That relaxed the cell's atoms again at its volume, to 0.003 eV/Å, and found its force constants by perturbation theory, at 500 eV and Γ. They were interpolated to 4×4×4 wavevectors, with the long-ranged forces of the Born charges. A mode's diffusivity sums its couplings to the others by the heat flux, and we gave that sum's delta function a Gaussian's standard deviation of 1.6 meV, which is four spacings of the lower half of the modes. The modes have Bose–Einstein statistics, and the structure is frozen at every temperature. Anharmonicity, the long free paths of sound waves, any electrons' heat and a film's interfaces are left out.", "known_error": "It usually reads low, and it failed its check on films. For about 55 bulk oxide glasses at room temperature, it gave a median 0.8 of the measured value, and 0.65 to 1.1 for eight in ten. About a quarter of those were measured as diffusivities, which we multiplied by our own heat capacities. For 19 oxide and nitride films the median was 0.8 too, but that range was 0.5 to 1.6, and it predicted the changes between one laboratory's films no better than assuming none. In–Zn and In–Ga–Zn oxides read 0.45 to 0.75, and no oxide of Hf or Zr could be checked. Other temperatures are nearly unchecked, and the cold values can be much lower still, as Si₃N₄'s was at 100 K.", "at_300_k_w_per_m_k": 1.08, "along_x_y_and_z_at_300_k_w_per_m_k": [1.03, 1.11, 1.11], "by_temperature_w_per_m_k": {"100 K": 0.475, "150 K": 0.703, "200 K": 0.87, "250 K": 0.993, "300 K": 1.08, "400 K": 1.2, "500 K": 1.27, "600 K": 1.32}}, "dielectric_response": {"method": "Perturbation theory in r²SCAN+rVV10 by our DFT code, on a shifted 2×2×2 mesh, with the ions' part from the harmonic modes at Γ. One soft mode can dominate that part in a cell.", "known_error": "These weren't themselves checked against measurements. In 356 oxide cells both constants were a median 2% above those of a method in VASP, whose static constant erred by about 25% against measured oxides. That one was 1.6 to 1.8 times too high for five of nine films with much La or Zr, and only 0.4 to 0.6 of the four highest measured constants, those of Nb₂O₅, SrTa₂O₆, LaLuO₃ and a bismuth borate.", "electronic_dielectric_constant": 2.62, "static_dielectric_constant": 7.17, "mean_born_charges_e": {"Al": 2.86, "B": 2.28, "O": -1.69, "P": 3.52}}, "run_times": ["r²SCAN+rVV10 relaxation, perturbation theory with a field and Allen–Feldman sums in our DFT code (99 atoms): 335 s on 16 vCPUs (AMD EPYC)."]}